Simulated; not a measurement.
{"formula": "K3RuCl2F6", "space_group": "P-3m1", "property": "effective masses", "method": {"name": "r²SCAN without spin–orbit coupling or phonons, as the bare bands' conductivity masses, averaged over each edge's carriers at 300 K", "program": "The DFT code and BoltzTraP2 26.3.1"}, "notes": ["A carrier's mass is the harmonic mean over directions.", "The distance to the next band is the least at one k-point, among the states within 0.1 eV of the edge.", "The masses are averaged over magnetic domains.", "Spin–orbit coupling splits a degenerate valence top, and can make the holes' density-of-states mass lighter.", "The moments are held in their order, which a real crystal may have lost at 300 K. Another order, even of nearly the same energy, can halve or double a heavy mass.", "Values are capped at 50 mₑ. A heavier mass is only rough, and the interpolation's noise can make it far too light.", "The remaining notes are on the crystal's structure and ground state.", "r²SCAN can choose the wrong magnetic order, or give one to a crystal that really has none."], "caution": "Some of these results are doubtful; see the notes after them.", "values": {"electron_mass_mₑ": "over 50", "electron_masses_by_direction_mₑ": {"in the ab plane": "over 50", "along c": "over 50"}, "electron_density_of_states_mass_mₑ": 43, "effective_density_of_conduction_states_at_300_K_per_cm3": 7.2e+21, "distance_to_the_next_conduction_band_of_its_spin_eV": 0.0, "hole_mass_mₑ": 19, "hole_masses_by_direction_mₑ": {"in the ab plane": 35, "along c": 9.6}, "hole_density_of_states_mass_mₑ": 18, "effective_density_of_valence_states_at_300_K_per_cm3": 1.9e+21, "distance_to_the_next_valence_band_of_its_spin_eV": 0.0}, "structure": {"cell": {"a": 7.902, "c": 4.368}, "sites": [["K", "3e", 0.5, 0, 0], ["Ru", "1b", 0, 0, 0.5], ["Cl", "2d", "1/3", "2/3", 0.479], ["F", "6i", 0.113, 0.887, 0.7411]], "relaxed_in": "r²SCAN", "starting_structure": "a calculated one from the Alexandria database"}, "ground_state": {"method": "r²SCAN", "program": "dft", "energy_above_hull_meV_per_atom": 33, "magnetic_order": "antiferromagnetic"}, "notes_on_the_results": {"notes": ["Electrons: 250 mₑ in the ab plane and 2300 along c, with a harmonic mean of 360. Their density-of-states mass, with all bands and valleys, is 43.5 mₑ. At the edge's own wavevector, the next band of its spin lies 0.01 eV higher. Among the states within 0.1 eV of the edge, that vertical distance falls to zero.", "Two bands of one spin meet at the valence top, to within 5 meV.", "The magnetic cell is twice as large as the crystal's primitive cell. That folds the bands, so the next band can be the same one, brought from another wavevector.", "The remaining notes are on the crystal's structure and ground state.", "The crystal's relaxation began in space group C2/m with 12 atoms in the primitive cell, and ended within 0.03 Å of the higher symmetry of space group P-3m1.", "Without a U, the gap in r²SCAN of a compound with moments on an open d shell can be several times too narrow.", "The ground state leaves out spin–orbit coupling, which is strong on Ru, and can change or remove the moments, and with them the order and any gap."], "on_the_method": {"known_error": "We have no test on magnets or on bands as narrow as its electrons' and holes', whose masses depend strongly on the functional, and whose real carriers often hop as small polarons."}}, "run_times": {"this_property": ["r²SCAN single point with band energies, 5 runs (24 atoms, 96 k-points, spin-polarised): from 19 s (bands at 23 k-points) to 4.5 min (bands at 320 k-points) on 16 vCPUs, summing to 9.9 min.", "BoltzTraP2, band interpolation and Boltzmann transport (24 atoms, 28 bands, 228 irreducible k-points): 10 s on 4 vCPUs (Intel Xeon).", "Together these used 2.7 vCPU-hours."]}}